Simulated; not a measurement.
{"formula": "(NH4)6Sb4(SO4)3F12", "space_group": "P3", "property": "relaxed structure and ground state", "method": {"name": "PBEsol", "program": "dft", "in_general": "The crystal is relaxed with density functional theory in a plane-wave PAW code, using PBEsol, a GGA functional, with spin. DFT starts from a learned potential's guess (PET-MAD or PET-OMat) where that lies near the starting structure, and from the starting structure too where the guess goes far. A few collinear magnetic orders are tried wherever a moment survives, and the relaxation keeps the starting symmetry unless such an order lowers it. All this is at 0 K, for perfectly ordered crystals, without zero-point energy, spin–orbit coupling, a Hubbard U or long-range dispersion forces."}, "structure": {"cell": {"a": 17.199, "c": 7.48}, "sites": [["N", "3d", 0.0316, 0.2798, 0], ["N", "3d", 0.0659, 0.482, 0.6815], ["N", "3d", 0.1161, 0.736, 0.466], ["N", "3d", 0.263, 0.2243, 0.7896], ["N", "3d", 0.39, 0.1116, 0.3568], ["N", "3d", 0.45, 0.3913, 0.1566], ["H", "3d", 0.0075, 0.5631, 0.1648], ["H", "3d", 0.0409, 0.2548, 0.1196], ["H", "3d", 0.0213, 0.7947, 0.7594], ["H", "3d", 0.0589, 0.2614, 0.8942], ["H", "3d", 0.0637, 0.4792, 0.5413], ["H", "3d", 0.0677, 0.671, 0.4984], ["H", "3d", 0.0777, 0.5435, 0.7306], ["H", "3d", 0.0646, 0.3499, 0.0103], ["H", "3d", 0.1164, 0.4701, 0.7242], ["H", "3d", 0.0835, 0.7735, 0.4534], ["H", "3d", 0.1457, 0.7382, 0.344], ["H", "3d", 0.164, 0.7624, 0.5674], ["H", "3d", 0.2548, 0.1633, 0.7452], ["H", "3d", 0.273, 0.23, 0.9283], ["H", "3d", 0.2905, 0.0363, 0.9776], ["H", "3d", 0.3183, 0.2756, 0.7225], ["H", "3d", 0.3319, 0.1106, 0.3151], ["H", "3d", 0.3904, 0.054, 0.3145], ["H", "3d", 0.3895, 0.3309, 0.1711], ["H", "3d", 0.3931, 0.1143, 0.4955], ["H", "3d", 0.4465, 0.1671, 0.3066], ["H", "3d", 0.4263, -0.0044, 0.7268], ["H", "3d", 0.4946, 0.398, 0.2583], ["H", "3d", 0.4789, 0.3944, 0.033], ["Sb", "1a", 0, 0, -0.0102], ["Sb", "1b", "1/3", "2/3", 0.4776], ["Sb", "1c", "2/3", "1/3", 0.3848], ["Sb", "3d", 0.0204, 0.1546, 0.5147], ["Sb", "3d", 0.2149, 0.7146, 0.9553], ["Sb", "3d", 0.5003, 0.1923, 0.8803], ["S", "3d", 0.1303, 0.511, 0.2163], ["S", "3d", 0.1962, 0.1675, 0.2486], ["S", "3d", 0.4945, 0.3529, 0.6122], ["O", "3d", 0.0114, 0.8179, 0.4327], ["O", "3d", 0.0294, 0.8842, 0.1387], ["O", "3d", 0.0507, 0.4473, 0.3204], ["O", "3d", 0.13, 0.4726, 0.0358], ["O", "3d", 0.1273, 0.5962, 0.1921], ["O", "3d", 0.2082, 0.0868, 0.2667], ["O", "3d", 0.2148, 0.5301, 0.3086], ["O", "3d", 0.2776, 0.2417, 0.1666], ["O", "3d", 0.4109, 0.3553, 0.5801], ["O", "3d", 0.4745, 0.2574, 0.6164], ["O", "3d", 0.5336, 0.3949, 0.7903], ["O", "3d", 0.5606, 0.4012, 0.4662], ["F", "3d", 0.0637, 0.2651, 0.3761], ["F", "3d", 0.0956, 0.6411, 0.8421], ["F", "3d", 0.103, 0.0339, 0.822], ["F", "3d", 0.1051, 0.2348, 0.7075], ["F", "3d", 0.1571, 0.7661, 0.0965], ["F", "3d", 0.1978, 0.4309, 0.7589], ["F", "3d", 0.2332, 0.6461, 0.6443], ["F", "3d", 0.2489, 0.0664, 0.6286], ["F", "3d", 0.3845, 0.1754, 0.9721], ["F", "3d", 0.4239, 0.0931, 0.7157], ["F", "3d", 0.4746, 0.0926, 0.0455], ["F", "3d", 0.5617, 0.2689, 0.2229]], "relaxed_in": "PBEsol", "starting_structure": "one from the Crystallography Open Database (Waskowska and Lis, Acta Crystallographica C (39,1983-), 1988), to which we added H by geometry, and in which we moved one misplaced Sb site", "before_relaxation": {"space_group": "P3", "cell": {"a": 17.07, "c": 7.515}, "sites": [["N", "3d", 0.0291, 0.2685, 0], ["N", "3d", 0.0606, 0.4868, 0.6887], ["N", "3d", 0.131, 0.7407, 0.4645], ["N", "3d", 0.2683, 0.2304, 0.7914], ["N", "3d", 0.3896, 0.12, 0.3543], ["N", "3d", 0.4556, 0.3905, 0.1487], ["H", "3d", 0.0015, 0.5717, 0.1552], ["H", "3d", 0.0134, 0.2389, 0.1181], ["H", "3d", 0.0231, 0.7862, 0.7935], ["H", "3d", 0.0321, 0.2271, 0.9116], ["H", "3d", 0.0649, 0.4764, 0.5604], ["H", "3d", 0.0701, 0.6901, 0.4951], ["H", "3d", 0.0831, 0.5519, 0.7094], ["H", "3d", 0.0885, 0.3248, 0.0068], ["H", "3d", 0.0976, 0.4678, 0.7576], ["H", "3d", 0.1286, 0.7973, 0.4541], ["H", "3d", 0.1507, 0.7278, 0.3498], ["H", "3d", 0.1744, 0.7477, 0.559], ["H", "3d", 0.2539, 0.1733, 0.7308], ["H", "3d", 0.288, 0.2295, 0.9149], ["H", "3d", 0.3011, 0.0178, 0.9634], ["H", "3d", 0.3174, 0.2821, 0.7264], ["H", "3d", 0.3272, 0.1076, 0.3327], ["H", "3d", 0.391, 0.0629, 0.3463], ["H", "3d", 0.4074, 0.3271, 0.1287], ["H", "3d", 0.4094, 0.1465, 0.4744], ["H", "3d", 0.4307, 0.1632, 0.2639], ["H", "3d", 0.4545, 0.0033, 0.7273], ["H", "3d", 0.4872, 0.3947, 0.2617], ["H", "3d", 0.4993, 0.4105, 0.0491], ["Sb", "1a", 0, 0, 0.0077], ["Sb", "1b", "1/3", "2/3", 0.4666], ["Sb", "1c", "2/3", "1/3", 0.3711], ["Sb", "3d", 0.0239, 0.1556, 0.514], ["Sb", "3d", 0.2175, 0.7233, 0.9621], ["Sb", "3d", 0.5045, 0.199, 0.8701], ["S", "3d", 0.1272, 0.5138, 0.2346], ["S", "3d", 0.1971, 0.1687, 0.2434], ["S", "3d", 0.4978, 0.3628, 0.6027], ["O", "3d", 0.0105, 0.8224, 0.4264], ["O", "3d", 0.0339, 0.8732, 0.1232], ["O", "3d", 0.0396, 0.4502, 0.3115], ["O", "3d", 0.1317, 0.4834, 0.0532], ["O", "3d", 0.1349, 0.6034, 0.2238], ["O", "3d", 0.1972, 0.0808, 0.2483], ["O", "3d", 0.2011, 0.5183, 0.3431], ["O", "3d", 0.2824, 0.2392, 0.1832], ["O", "3d", 0.4187, 0.3699, 0.5562], ["O", "3d", 0.4739, 0.2661, 0.6073], ["O", "3d", 0.5281, 0.4014, 0.783], ["O", "3d", 0.5714, 0.4124, 0.4723], ["F", "3d", 0.063, 0.2652, 0.3803], ["F", "3d", 0.0971, 0.6531, 0.8515], ["F", "3d", 0.1016, 0.0297, 0.8492], ["F", "3d", 0.1081, 0.2343, 0.6973], ["F", "3d", 0.163, 0.7776, 0.0988], ["F", "3d", 0.189, 0.4282, 0.776], ["F", "3d", 0.2374, 0.6546, 0.6256], ["F", "3d", 0.2452, 0.0628, 0.6238], ["F", "3d", 0.4, 0.2003, 0.9679], ["F", "3d", 0.4201, 0.0981, 0.7242], ["F", "3d", 0.4756, 0.1054, 0.0465], ["F", "3d", 0.5625, 0.282, 0.2136]]}}, "values": {"volume_Å3_per_atom": 10.47, "density_g_per_cm3": 2.89, "formation_energy_eV_per_atom": -1.31, "band_gap_eV": 4.1, "least_direct_gap_eV": 4.1, "magnetic_order": "none"}, "notes_on_the_results": {"notes": ["Relaxed (NH₄)₆Sb₄(SO₄)₃F₁₂: space group P3, 183 atoms in the primitive cell, 10.47 Å³ per atom, 2.89 g/cm³", "Neighbours: N1, N2, N3, N4, N5 and N6 have 4 H at 1.03 to 1.05 Å. H1, H6, H8, H10, H14, H16, H17, H18, H19 and H23 have 1 N at 1.04 to 1.05 Å, and face 1 O at 1.76 to 1.99 Å (N–H···O 147 to 176°). H2, H3, H4, H7, H9, H11, H12, H13, H20 and H21 have 1 N at 1.03 to 1.05 Å, and face 1 F at 1.76 to 1.98 Å (N–H···F 149 to 178°). H5 has 1 N at 1.05 Å, and faces 1 O at 1.72 Å (N–H···O 166°). H15 has 1 N at 1.04 Å, and faces 1 F at 2.11 Å (N–H···F 171°). H22 has 1 N at 1.04 Å, and faces 1 F at 1.70 Å (N–H···F 156°). H24 has 1 N at 1.04 Å, and faces 1 O at 2.04 Å (N–H···O 178°). Sb1, Sb2 and Sb3 have 3 F at 1.99 to 2.01 Å and 3 O at 2.54 to 2.68 Å [SbF₃ trigonal pyramid]. Sb4 and Sb5 have 4 F (3 at 1.94 to 2.02 and 1 at 2.63 to 2.70 Å) and 2 O at 2.47 to 2.59 Å. Sb6 has 4 F (2 at 1.98, 1 at 1.99 and 1 at 2.83 Å) and 2 O at 2.42 and 2.49 Å. S1, S2 and S3 have 4 O at 1.48 to 1.51 Å. O1, O2, O4, O5, O6, O7, O10, O11 and O12 have 1 S at 1.49 to 1.51 Å and 1 Sb at 2.42 to 2.68 Å (S–O–Sb 111 to 133°). O3, O8 and O9 have 1 S at 1.48 Å. F1, F2, F4, F5, F6 and F8 have 1 H at 1.76 to 1.95 Å on another atom and 1 Sb at 1.94 to 2.02 Å. F3 and F7 have 2 Sb (1 at 2.01 and 1 at 2.63 to 2.70 Å) (137 to 139° apart). F9 and F11 have 1 Sb at 1.98 to 1.99 Å. F10 has 1 H at 1.70 Å on another atom and 1 Sb at 1.98 Å. F12 has 1 H at 1.98 Å on another atom and 2 Sb at 1.99 and 2.83 Å (Sb–F–Sb 146°).", "The strongest bonds, judged by their lengths, form separate Sb₄S₃O₁₂F₁₂, Sb₃S₃O₁₂F₉, NH₄ and SbF₃ groups, and the shortest contact between those is H–F at 1.70 Å. Between atoms other than H it is Sb–F at 2.63 Å.", "DFT ends in this structure from the starting structure. From a learned potential's guess it ends with 93 of the 183 atoms over 0.15 Å from their places here, by up to 1.24 Å for H. That is 191 meV higher for all 183 atoms together.", "Formation energy: −1.310 eV per atom, from N₂ molecules, H₂ molecules, rhombohedral Sb (space group R-3m), orthorhombic S₈ (space group Fddd), O₂ molecules and F₂ molecules.", "Magnetism: no moments survive from a start with parallel spins.", "Band gap (PBEsol): 4.10 eV, direct, at Γ."]}, "run_times": {"this_calculation": ["The learned potential PET-MAD, first guess at the structure, which DFT may not use (183 atoms): 2.9 min on 4 vCPUs (Intel Xeon).", "PBEsol single point, 2 runs (183 atoms, 9 k-points, spin-polarised): 82 to 83 s each on 16 vCPUs (AMD EPYC).", "PBEsol relaxation, 5 runs (183 atoms): from 53 s to 1.9 min (both of those: 24 k-points, 2 steps) on 16 vCPUs, summing to 7.6 min.", "PBEsol single point with band energies, 2 runs (183 atoms, 9 k-points): 2.3 min (bands at 26 k-points) and 3.5 min (bands at 19 k-points) on 16 vCPUs.", "Together these used 4.5 vCPU-hours."]}}